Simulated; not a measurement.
{"formula": "VAl3", "space_group": "I4/mmm", "property": "lattice thermal conductivity", "of": {"temperature_K": 300}, "method": {"name": "the phonons' Boltzmann equation with three-phonon, four-phonon and isotope scattering but none by electrons, and wave-like tunnelling between branches, on forces from r²SCAN", "program": "The DFT code, phono3py 4.13 and FourPhonon 1.3, with our own scripts for the force constants", "known_error": "In our test on six metals, against the lattice's part in published calculations that have the electrons' scattering, three came within 15% and three were about 2 to 4 times too high, and four carbides and nitrides that we checked for their high values were 4 to 9 times too high."}, "notes": ["The conductivity is a mean over directions, for the perfect lattice as it is at 0 K, whether or not that survives to this temperature.", "The force constants were fitted to the forces in 96 randomly displaced supercells, without the long-range forces of Born charges, which need a gap.", "In r²SCAN the crystal has no gap, or one of under 0.1 eV. Heat that electrons carry, which is most of a good metal's, is left out, and so is their scattering of phonons. In our test, InAs, InSb and black phosphorus, whose calculated gaps are under 0.1 eV, came within 13% of their measured conductivities. Cu, TiC and θ-TaN came within 15% of the lattice's part in published calculations that have that scattering, but W was 4 times as high. Al was about 2 to 3.5 times as high as published even without it.", "The strongest bonds set the cubic forces' share, which says little of a loosely held atom.", "The carriers' medians are weighted by the heat that each mode carries, and that of the free path needn't be the product of the other two. These medians follow whichever modes still carry the heat, so more scattering can raise them.", "Branches are counted from the lowest at each wavevector.", "The phonons' mesh has 4,046 wavevectors, and a listed mode's share of the heat is that of all its equivalent wavevectors together. The modes nearest Γ also stand for the longer waves that the mesh misses, so their shares, and those of the lowest frequencies, depend on the mesh.", "The grains' walls are taken to scatter every phonon.", "The heat capacity and the diffusivity too are the vibrations' alone.", "The supercells' electrons are smeared by 0.2 eV, which weakens any anomaly that comes from the Fermi surface.", "Wavevectors q are in the reciprocal axes of the conventional cell."], "caution": "The crystal's structure or ground state is in some doubt; see the notes after the results.", "values": {"conductivity_W_per_m_K": 43, "conductivity_by_axis_W_per_m_K": {"a": 51, "b": 51, "c": 27}, "isotopically_pure_conductivity_W_per_m_K": 43, "conductivity_in_100_nm_grains_W_per_m_K": 29, "lattice_thermal_diffusivity_mm2_per_s": 18, "isochoric_heat_capacity_MJ_per_m3_K": 2.45, "heat_carriers": {"median_free_path_nm": 40, "median_speed_km_per_s": 3.9, "median_lifetime_ps": 11, "percent_of_heat_capacity_that_carries_half_the_heat": 8.0}, "frequency_below_which_heat_is_carried_cm-1": {"50%": 216, "90%": 312}, "percent_of_heat_by_frequency_cm-1": {"0 to 50": 5, "50 to 100": 9, "100 to 150": 12, "150 to 200": 17, "200 to 250": 20, "250 to 300": 23, "300 to 350": 11, "over 350": 3}, "percent_of_heat_by_branch": {"1": 14, "2": 19, "3": 23, "4": 6, "5": 9, "6": 6, "7 to 12": 22}, "modes_that_carry_the_most_heat": [{"branch": 3, "at": "q = (1/17, 0, 0)", "equivalent_wavevectors": 4, "frequency_cm-1": 41, "speed_km_per_s": 7.8, "lifetime_ps": 69, "percent_of_heat": 1.3}, {"branch": 3, "at": "q = (1/17, 0, 1/7)", "equivalent_wavevectors": 8, "frequency_cm-1": 66, "speed_km_per_s": 8.3, "lifetime_ps": 25, "percent_of_heat": 0.9}, {"branch": 1, "at": "q = (1/17, 0, 1/7)", "equivalent_wavevectors": 8, "frequency_cm-1": 41, "speed_km_per_s": 5.2, "lifetime_ps": 49, "percent_of_heat": 0.7}, {"branch": 3, "at": "q = (0, 0, 1/7)", "equivalent_wavevectors": 2, "frequency_cm-1": 51, "speed_km_per_s": 8.6, "lifetime_ps": 56, "percent_of_heat": 0.7}, {"branch": 3, "at": "q = (2/17, 1/17, 1/7)", "equivalent_wavevectors": 16, "frequency_cm-1": 111, "speed_km_per_s": 8.2, "lifetime_ps": 12, "percent_of_heat": 0.6}, {"branch": 3, "at": "q = (3/17, 1/17, 1/7)", "equivalent_wavevectors": 16, "frequency_cm-1": 144, "speed_km_per_s": 7.8, "lifetime_ps": 12, "percent_of_heat": 0.6}, {"branch": 1, "at": "q = (1/17, 0, 0)", "equivalent_wavevectors": 4, "frequency_cm-1": 28, "speed_km_per_s": 5.3, "lifetime_ps": 60, "percent_of_heat": 0.5}, {"branch": 3, "at": "q = (1/17, 1/17, 0)", "equivalent_wavevectors": 4, "frequency_cm-1": 67, "speed_km_per_s": 8.9, "lifetime_ps": 24, "percent_of_heat": 0.5}], "heat_capacity_weighted_anharmonic_linewidth_percent_of_frequency": 0.35, "cubic_forces_at_classical_thermal_displacements_percent_of_harmonic": 12, "four_phonon_percent_of_heat_carrying_phonons_scattering": 15, "tunnelling_percent_of_conductivity": 0}, "structure": {"cell": {"a": 3.744, "c": 8.24}, "sites": [["V", "2a", 0, 0, 0], ["Al", "2b", 0, 0, 0.5], ["Al", "4d", 0, 0.5, 0.25]], "relaxed_in": "r²SCAN", "starting_structure": "a calculated one from the Materials Project"}, "ground_state": {"method": "r²SCAN", "program": "dft", "energy_above_hull_meV_per_atom": 0, "magnetic_order": "none"}, "notes_on_the_results": {"notes": ["The conductivity would be 22% higher without four-phonon scattering, and 3% lower in the relaxation-time approximation.", "Our own correction for the longest sound waves, which phono3py's mesh samples poorly, gives 3% of the conductivity.", "A separate calculation of its harmonic spectrum, by frozen waves, found no imaginary mode at its own wavevectors.", "The remaining notes are on the crystal's structure and ground state.", "The ground state's bands, in r²SCAN, touch or overlap only slightly, and that functional can close a real gap."]}, "run_times": {"this_property": ["Drawing of randomly displaced supercells: 1 s on 4 vCPUs (AMD EPYC).", "r²SCAN single point, 84 runs: from 5 s (20 atoms, 60 k-points) to 28 s (28 atoms, 63 k-points) on 16 vCPUs, summing to 17 min.", "r²SCAN single point, 16 runs: from 11 s (16 atoms, 75 k-points) to 44 s (20 atoms, 50 k-points) on 4 vCPUs (AMD EPYC), summing to 6.9 min.", "phono3py and FourPhonon, phonon Boltzmann transport with three-phonon scattering and randomly sampled four-phonon processes, after a fit of force constants to given forces (4 atoms, 4,046 three-phonon q-points): 2.8 min on 16 vCPUs (AMD EPYC).", "Together these used 5.8 vCPU-hours."]}}